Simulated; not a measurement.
{"formula": "Li2ZnSnSe4", "space_group": "Pc", "property": "point defect", "of": {"defect": "Se vacancy", "site": ["Se", "2a", 0.8689, 0.3455, 0.7507]}, "method": {"name": "HSE06 supercell at one k-point, with the atoms held where r²SCAN left them after a search in PBEsol, and corrected for its size", "program": "VASP 6.6.1, with our DFT code for the band gap and the permittivities, and pydefect 0.10.1 for the correction", "known_error": "Seven anion vacancies' levels were 0.5 eV from measured ones on average."}, "notes": ["The remaining notes are on the crystal's structure and ground state.", "The gap in r²SCAN is typically 20 to 30% too narrow, by our tests."], "caution": "Some of these results are doubtful; see the notes after them.", "structure": {"cell": {"a": 6.732, "b": 7.068, "c": 10.738, "beta": 128.78}, "sites": [["Li", "2a", 0, 0.1598, 0], ["Li", "2a", 0.2534, 0.335, 0.755], ["Zn", "2a", 0.7475, 0.3249, 0.2509], ["Sn", "2a", 0.4995, 0.1729, 0.5028], ["Se", "2a", 0.1166, 0.1822, 0.4982], ["Se", "2a", 0.382, 0.3277, 0.2515], ["Se", "2a", 0.6275, 0.1673, 0.0086], ["Se", "2a", 0.8689, 0.3455, 0.7507]], "relaxed_in": "r²SCAN", "starting_structure": "a measured one from the Crystallography Open Database"}, "values": {"host_band_gap_eV": 2.57, "stable_charges": [2, 1, 0], "further_charges_may_be_stable": true, "transition_levels": [{"charges": "+2/+1", "above_valence_band_eV": 0.74, "below_conduction_band_eV": 1.84}, {"charges": "+1/0", "above_valence_band_eV": 0.85, "below_conduction_band_eV": 1.72}]}, "ground_state": {"method": "r²SCAN", "program": "our DFT code", "energy_above_hull_meV_per_atom": 0, "magnetic_order": "none"}, "notes_on_the_results": {"notes": ["Charges from +2 to 0 were calculated, in a supercell of 48 atoms whose images lie 9.8 Å apart. There, at one mean-value k-point, away from Γ, VASP relaxed nine defect structures with PBEsol, and then, with r²SCAN, the best at each charge that the defect held. A relaxation stops, often at its first step in the second functional, once it is predicted to gain under 4 meV more in the first or 8 meV in the second, and that gain is counted. One that runs out of steps may have up to 50 meV left. The size correction (after Kumagai and Oba) uses a static permittivity of 7.5 to 8.3 by axis. Of three sites it is on the one that is lowest at a charge of +2, by 0.08 and 0.15 eV in PBEsol. Its other charges were started only there, and on another site its levels may differ. Of the four sites that Se has, only three were calculated.", "VASP then ran HSE06 on three of the defect's structures and on the perfect cell, with the atoms held. Those are the states that were stable in r²SCAN or might become so, and the hybrid hasn't tested any other charge. The valence-band top is the perfect cell's highest level, moved by r²SCAN's step from its k-point to the true top, and the gap of 2.6 eV is HSE06's by our DFT code. These values leave out spin–orbit coupling, which narrows the ground state's gap by 0.10 eV.", "As the Fermi level rises through the gap, the defect's charge seems to go from +2 to +1, then 0. (+2/+1) lies 0.74 eV above the valence-band top and 1.84 eV below the conduction-band bottom. (+1/0) lies 0.85 eV above the valence-band top and 1.72 eV below the conduction-band bottom. No negative state was found to be stable in the gap.", "Counting from the valence-band top, the study from r²SCAN's energies, in the same gap, has (+2/+1) at 0.58 eV; (+1/0) at 0.77 eV.", "At a charge of +2, its nearest Zn (at first 2.47 Å away) moves about 0.7 Å outwards, its nearest Sn (at first 2.54 Å away) moves about 0.8 Å outwards, and its 2 nearest Li (at first 2.56 to 2.59 Å away) move by 0.4 to 0.8 Å outwards. At a charge of +1, with one unpaired electron and 61% of the atoms' spin on one Sn and one Se, its nearest Zn (at first 2.47 Å away) moves about 0.65 Å outwards, its nearest Sn (at first 2.54 Å away) moves about 0.05 Å inwards, and its 2 nearest Li (at first 2.56 to 2.59 Å away) move by 0.5 to 0.7 Å outwards. At a charge of 0, its nearest Zn (at first 2.47 Å away) moves about 0.5 Å outwards, its nearest Sn (at first 2.54 Å away) moves about 0.55 Å inwards, and its 2 nearest Li (at first 2.56 to 2.59 Å away) move about 0.4 Å outwards.", "No run was made at a negative charge, since the search stops where PBEsol shows no level of the defect's own for more electrons, so such a state isn't ruled out.", "The study in r²SCAN has these doubts, which the hybrid hasn't tested. A separate search, for the crystal's doping limits, found this defect lower, with a formation energy at the valence-band top of 6.01 eV at a charge of −2, though perhaps on another site. So a stable charge or a level may be missing or wrong here.", "The charge +1 is stable by only 0.05 eV, which is within this method's error, so it may not be stable at all. HSE06 often makes so wide a gap too narrow, by a few tenths of an eV or, in the widest, by over 2 eV, so levels may lie further from one edge or both than is given, and one just inside the true gap may be missed."]}, "run_times": {"this_property": ["Our DFT code, r²SCAN single point (16 atoms, 36 k-points): 26 s on 4 vCPUs (Intel Xeon).", "Our DFT code, HSE06 single point with band energies (16 atoms, 36 k-points, bands at 3 k-points): 4.6 min on 16 vCPUs (Intel Xeon).", "Our DFT code, r²SCAN single point with band energies (16 atoms, 54 k-points, bands at 4 k-points): 28 s on 4 vCPUs (Intel Xeon).", "Our DFT code, r²SCAN DFPT Γ-point phonons, permittivity and Born charges with their ground state (16 atoms, 36 k-points, further k-points of its own for the field's response): 2.0 min on 16 vCPUs (AMD EPYC).", "pydefect, finite-size charge corrections, 10 runs: 2 to 3 s each on 4 vCPUs (AMD EPYC), summing to 27 s.", "Its runs, timed or not, include those on the perfect crystal, and the semilocal search for the defect's structures."]}}